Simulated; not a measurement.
{"formula": "V5Mn4Ir", "space_group": "P4/mmm", "property": "orbital make-up of the electronic states", "method": {"name": "r²SCAN, with Löwdin's projections of the states", "program": "our DFT code", "known_error": "In our tests on 61 crystals, our DFT code and VASP agreed within 0.05 eV on a centre and 1 point on a share nine times in ten, but another choice of orbitals often changes a share by 10 to 60% of itself, and typically moves a centre by 0.1 eV, or by 0.3 for an early metal's d and 0.7 for a metal's p."}, "notes": ["Our DFT code projects the states on free atoms' orbitals, made orthogonal by Löwdin's method, and our own script averages over energy, so counts and shares are approximate.", "A shell's centre is the mean energy of the middle 80% of its filled states, over all its element's atoms, and its marks are the means around their 10% and 90% points. Its count includes its share of the bonds, so a formally empty shell has one too.", "Energies are from the Fermi level, and states are counted down to −12 eV, or −17 for V 3d. A shell may have gaps between its marks, so its centre is a mean and needn't be a level. Weight in a distant band can pull a mark far out, and the centre too.", "Densities of states are of both spins, and are converged to about 5%, except beside narrow peaks and in dips. Those at the Fermi level are averaged over about 0.1 eV, so beside a steep edge they take in its tail.", "The rest of the states lies in shells that aren't named, such as most elements' outer s, or in no orbital, as between the atoms. Most metals' empty p shells aren't projected on, so their neighbours' counts and shares take in part of that weight.", "These states are calculated without spin–orbit coupling, which would split Ir 5d.", "The remaining notes are on the crystal's structure and ground state.", "r²SCAN can give a metal moments that are too large, or that the real one lacks, and can choose the wrong order.", "r²SCAN's large moments on V made several metals' volumes over 5% too large in our tests."], "values": {"filled_shells": {"V 3d": {"electrons_per_atom": 3.9, "centre_eV": -2.09, "lower_mark_eV": -4.2, "upper_mark_eV": -0.5}, "Mn 3d": {"electrons_per_atom": 5.8, "centre_eV": -2.57, "lower_mark_eV": -3.8, "upper_mark_eV": -1.2}, "Ir 5d": {"electrons_per_atom": 8.0, "centre_eV": -3.99, "lower_mark_eV": -5.6, "upper_mark_eV": -1.8}}, "states_at_the_fermi_level_per_eV_per_atom": 0.58, "mean_states_per_eV_per_atom_in_ranges_from_the_fermi_level": {"−1.5 to 0 eV": 0.89, "−0.3 to 0 eV": 0.65, "0 to 0.3 eV": 0.55, "0 to 1.5 eV": 0.93}, "shares_at_the_fermi_level_percent": {"V 3d": 52, "Mn 3d": 23, "Ir 5d": 9, "the rest": 16}, "states_at_the_fermi_level_per_eV_per_atom_of_its_element": {"V 3d": 0.61, "Mn 3d": 0.33, "Ir 5d": 0.53}}, "structure": {"cell": {"a": 2.97, "c": 15.245}, "sites": [["V", "1a", 0, 0, 0], ["V", "2g", 0, 0, 0.1977], ["V", "2g", 0, 0, 0.3943], ["Mn", "2h", 0.5, 0.5, 0.0985], ["Mn", "2h", 0.5, 0.5, 0.2949], ["Ir", "1d", 0.5, 0.5, 0.5]], "relaxed_in": "r²SCAN", "starting_structure": "a calculated one from the Alexandria database"}, "ground_state": {"method": "r²SCAN", "program": "our DFT code", "energy_above_hull_meV_per_atom": 61, "magnetic_order": "ferrimagnetic"}, "notes_on_the_results": {"notes": ["Within 1.5 eV of the Fermi level the density of states, per eV and atom and averaged over about 0.1 eV, is highest (1.80) at the upper end of that range. Within 1.5 eV of the Fermi level it is lowest (0.54) at +0.20 eV."]}, "run_times": {"this_property": ["Our DFT code, r²SCAN single point with density of states (10 atoms, 432 k-points, 2,420-point k-mesh for the density of states, spin-polarised): 43 s on 16 vCPUs (AMD EPYC)."]}}